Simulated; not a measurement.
{"formula": "Pd8In2Ga", "space_group": "Immm", "property": "optical response and colour of a metal", "method": {"name": "r²SCAN", "program": "dft", "known_error": "In our tests on 21 metals, its reflectance near 633 nm missed the measured one by 4 percentage points in the median, but by 19 to 28 in copper, TiN and AuAl₂, and in an earlier test by 38 in VN."}, "notes": ["The spectrum is that of independent particles, without local fields or spin–orbit coupling. The free electrons' damping isn't calculated, but taken as 0.1 eV. The transitions between bands are smeared by 0.1 eV, and their lifetimes, which would smooth peaks and dips, are left out.", "A reflectance is a flat surface's at normal incidence, and the colour is that of its mirror reflection in daylight. They and ε are means over polarisations. The film is free-standing and has that mean ε, and the sunlight is AM1.5G. The sphere is far smaller than the wavelength, and a value for a range is a mean over photon energy.", "The lowest plasmon is taken as the first energy at which ε₁ rises through zero with an ε₂ under 2, or under 5 if that zero is sharp."], "values": {"unscreened_plasma_energy_of_free_electrons_eV": 4.99, "least_unscreened_plasma_energy_over_polarisations_eV": 4.39, "polarisation_of_plasmon_and_onset": "along c", "lowest_plasmon_eV": null, "interband_onset_eV": null, "reflectance_percent": {"450 nm": 55, "550 nm": 60, "633 nm": 64, "650 nm": 64}, "permittivity_at_633_nm": {"ε1": -9.1, "ε2": 17}, "interband_ε2": {"0.5 eV": 82, "0.75 eV": 46, "1 eV": 31, "1.25 eV": 28, "1.5 eV": 25, "2 eV": 16, "3 eV": 9.3, "5 eV": 5.0}, "plasmonic_quality_−ε1/ε2_at_633_nm": 0.54, "colour_CIELAB": {"L*": 82, "a*": 1, "b*": 5, "C*": 5}, "sunlight_absorbed_by_an_opaque_piece_percent": 34, "daylight_through_a_10_nm_film_percent": 29, "width_of_hyperbolic_range_eV": 0.0, "absorption_of_a_small_sphere_in_water_um2_per_um3": {"400 to 700 nm": 21, "700 to 1350 nm": 4.8}, "mean_interband_ε2_from_800_to_2500_nm": 39}, "structure": {"cell": {"a": 4.515, "b": 5.925, "c": 13.305}, "sites": [["Pd", "4g", 0, 0.2548, 0], ["Pd", "4i", 0, 0, 0.1752], ["Pd", "8l", 0, 0.2402, 0.3579], ["In", "4j", 0.5, 0, 0.3171], ["Ga", "2b", 0, 0.5, 0.5]], "relaxed_in": "r²SCAN", "starting_structure": "a calculated one from the Alexandria database"}, "ground_state": {"method": "r²SCAN", "program": "dft", "energy_above_hull_meV_per_atom": 72, "magnetic_order": "none"}, "notes_on_the_results": {"notes": ["The free electrons' plasma energy is 4.99 eV (5.1 along a, 4.4 along b and 5.4 along c). The plasmon is given for light polarised along c, where the crystal conducts best. That polarisation's ε₁ first rises through zero at 5.95 eV, but with an ε₂ of 3.7 that is too damped to count as a plasmon. With such a loss a zero counts only if its width is under a fifth of its energy, and this one's width is more than that energy. That polarisation has no plasmon up to 24 eV.", "For light polarised along c, the ε₂ of the transitions between bands is already over 1 at 0.3 eV, the lowest energy that is looked at, so no onset is given.", "At 633 nm, depending on the polarisation, it reflects 63% along a, 65% along b and 62% along c, a contrast of 3 points.", "The absorption of a small sphere of it in water has no strong, clear peak between 0.5 and 5 eV, but rises to 82 μm² per μm³ by 5 eV. The sphere's plasmon needs ε₁ near −3.5 and a small ε₂.", "From 5.90 eV to 6.05 eV, ε₁ is negative for one polarisation and positive for another. But to count as hyperbolic it has to be larger in size than ε₂ in both, and no such range is 0.05 eV wide. Within that stretch it comes nearest at 5.97 eV, where ε is −0.13 + 3.6i along a, 0.14 + 3.5i along b and 0.02 + 3.7i along c."]}, "run_times": {"this_property": ["r²SCAN single point with independent-particle optics (11 atoms, 320 k-points, 160-point k-mesh for the optics, 187 bands, k·p interpolation between the k-points): 2.5 min on 4 vCPUs (Intel Xeon)."]}}